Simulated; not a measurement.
{"formula": "Sr3Mg3Ga8", "space_group": "Immm", "property": "optical response and colour of a metal", "method": {"name": "r²SCAN", "program": "dft", "known_error": "In our tests on 21 metals, its reflectance near 633 nm missed the measured one by 4 percentage points in the median, but by 19 to 28 in copper, TiN and AuAl₂, and in an earlier test by 38 in VN."}, "notes": ["The spectrum is that of independent particles, without local fields or spin–orbit coupling. The free electrons' damping isn't calculated, but taken as 0.1 eV. The transitions between bands are smeared by 0.1 eV, and their lifetimes, which would smooth peaks and dips, are left out.", "A reflectance is a flat surface's at normal incidence, and the colour is that of its mirror reflection in daylight. They and ε are means over polarisations. The film is free-standing and has that mean ε, and the sunlight is AM1.5G. The sphere is far smaller than the wavelength, and a value for a range is a mean over photon energy.", "The lowest plasmon is taken as the first energy at which ε₁ rises through zero with an ε₂ under 2, or under 5 if that zero is sharp. The strongest peak of energy loss can lie far higher. Over 8 eV ε₁ often grazes zero, so the plasmon can be many eV wide, and another zero could have counted. Its energy hasn't been tested against measurement."], "values": {"unscreened_plasma_energy_of_free_electrons_eV": 3.82, "least_unscreened_plasma_energy_over_polarisations_eV": 2.85, "polarisation_of_plasmon_and_onset": "along c", "lowest_plasmon_eV": 12.6, "interband_onset_eV": null, "reflectance_percent": {"450 nm": 64, "550 nm": 60, "633 nm": 58, "650 nm": 58}, "permittivity_at_633_nm": {"ε1": 2.3, "ε2": 29}, "interband_ε2": {"0.5 eV": 53, "0.75 eV": 28, "1 eV": 18, "1.25 eV": 23, "1.5 eV": 37, "2 eV": 29, "3 eV": 17, "5 eV": 4.1}, "colour_CIELAB": {"L*": 82, "a*": 0, "b*": -3, "C*": 3}, "sunlight_absorbed_by_an_opaque_piece_percent": 39, "daylight_through_a_10_nm_film_percent": 15, "width_of_hyperbolic_range_eV": 0.0, "absorption_of_a_small_sphere_in_water_um2_per_um3": {"400 to 700 nm": 11, "700 to 1350 nm": 4.6}, "mean_interband_ε2_from_800_to_2500_nm": 29}, "structure": {"cell": {"a": 4.479, "b": 10.025, "c": 13.777}, "sites": [["Sr", "2a", 0, 0, 0], ["Sr", "4i", 0, 0, 0.2998], ["Mg", "2d", 0.5, 0, 0.5], ["Mg", "4h", 0, 0.2072, 0.5], ["Ga", "8l", 0, 0.273, 0.1484], ["Ga", "8l", 0, 0.3675, 0.3352]], "relaxed_in": "r²SCAN", "starting_structure": "a calculated one from the Alexandria database"}, "ground_state": {"method": "r²SCAN", "program": "dft", "energy_above_hull_meV_per_atom": 32, "magnetic_order": "none"}, "notes_on_the_results": {"notes": ["The free electrons' plasma energy is 3.82 eV (3.9 along a, 2.9 along b and 4.5 along c). The plasmon is given for light polarised along c, where the crystal conducts best. That polarisation's ε₁ first rises through zero at 1.20 eV, but with an ε₂ of 17 that is too damped to count as a plasmon. The lowest zero that is sharp, or has little loss, is the plasmon at 12.60 eV.", "Up to 8 eV, the mean ε₂ of the transitions between bands has a local peak of 37 at 1.5 eV. For light polarised along c, the ε₂ of the transitions between bands is already over 1 at 0.3 eV, the lowest energy that is looked at, so no onset is given. A clear window, in which it stays under 1 just above the plasmon, is looked for only where the plasmon lies under 5 eV.", "At 633 nm, depending on the polarisation, it reflects 60% along a, 56% along b and 58% along c, a contrast of 4 points.", "The absorption of a small sphere of it in water has no strong, clear peak between 0.5 and 5 eV, but rises to 114 μm² per μm³ by 5 eV. The sphere's plasmon needs ε₁ near −3.5 and a small ε₂.", "From 0.62 eV to 1.19 eV, ε₁ is negative for one polarisation and positive for another, and that is the widest of several such stretches. But to count as hyperbolic it has to be larger in size than ε₂ in both, and no such range is 0.05 eV wide. Within that stretch it comes nearest at 1.00 eV, where ε is −0.37 + 21i along a, 16 + 20i along b and −15 + 18i along c."]}, "run_times": {"this_property": ["r²SCAN single point with independent-particle optics (14 atoms, 288 k-points, 144-point k-mesh for the optics, 186 bands, k·p interpolation between the k-points): 75 s on 16 vCPUs (Intel Xeon)."]}}